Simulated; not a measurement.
{"property": "XPS core-level shifts at a defect", "host": "bixbyite In₂O₃", "formula": "In2O3", "space_group": "Ia-3", "defect": "As on a site of O", "symbol": "As_O(+1)", "charge": 1, "series": ["Core-level shifts of As in bixbyite In₂O₃", "Core-level shifts of the host's atoms around a guest on a site of O in bixbyite In₂O₃"], "method": "Every value is calculated by DFT, and not measured, in the plane-wave PAW program VASP 6.6.1. The cell has 160 sites, on a lattice from r²SCAN in our DFT code, with one mean-value k-point, a cutoff of 410 eV and the PAW files As_GW, In_d and O. The start is the lowest state of this charge in an earlier search of many sites, shapes and spins, in r²SCAN and HSE06. Its relaxation is in the meta-GGA r²SCAN, as a closed shell. That state's bonds, charges and core levels are used to choose at most three atoms, within 5.5 Å of the defect. On that structure, r²SCAN, the screened hybrid HSE06 and the GGA PBEsol give each one's binding energy as the difference of two total energies (ΔSCF), without and with a whole core hole. Its electron leaves the cell, the valence electrons relax, and the atoms and the other core electrons are held. The hole has no spin, and there is no spin–orbit coupling. Such an energy holds a constant of the PAW file, so only its shift is given, from a reference in the same supercell. Our own code aligns each cell with the perfect one by its far atoms' core levels, and takes out the potential of a charged defect's images, as Kumagai and Oba's point charges (Phys. Rev. B 89, 195205) in the crystal's calculated static permittivity. Bader charges are from critic2, with the smooth valence density summed in the whole density's basins, so they can differ from all-electron ones. The warm-ups start from neutral atoms' density, which in a charged cell draws a harmless warning from VASP's mixer (BRMIX).", "definitions": "A positive shift is to a higher binding energy. It's that between two peaks of one sample, with one Fermi level, in the limit of few defects. A defect that moves the Fermi level also moves all the peaks together, which isn't counted. A charged defect's own potential is counted, with no screening by free carriers or by a nearby defect of the other sign. The initial-state part is from the Kohn–Sham core level in the ground state, and the screening part is the rest, which is negative where the electrons screen the hole better than at the reference. The final state is the one that an SCF with a closed shell reached, and there are no satellites, widths or intensities. Few atoms lie beside a dilute defect, so a shift doesn't show that its peak could be seen. A small v is a vacancy.", "lab_check": "This method missed its lab check, whose mark was a mean miss of 25%. On 36 shifts of a host's atom with one or two known bonds changed, r²SCAN's mean miss was 0.63 eV, or 56% of the measured shifts' mean size (59% in HSE06 and 52% in PBEsol). Of the 34 that were measured at 0.3 eV or more, it gave 33 the right sign and 1 almost no shift, but it gave the smaller shift of Si–H in silicon the wrong sign. All are lines of O, C, Si, Ge or As, so no metal's line was checked, and none was measured at a lone defect in a bulk crystal. They are of the same bond at a surface, at an interface or in a film, where its strain, screening and charge differ. Our shift was too large in 13 of the 14 where our defect was charged (mostly O–H), and too small in 15 of the 22 where it was neutral. On 6 shifts between two forms of a guest, mostly in heavily doped or implanted samples, r²SCAN's mean miss was 2.55 eV (89%), with every sign right. Most of that miss is from two shifts in SiO₂ between forms of opposite charge, which it made about 2.5 times too large.", "known_error": "In our tests in r²SCAN, a cell about twice as large moved 35 shifts at 16 charged defects by a mean 0.02 eV (1.5% of their mean size) and at most 0.08, and 12 shifts at 6 neutral ones by a mean 0.04 eV (6%) and at most 0.15, at a deep defect in silicon. A cutoff of 600 eV with harder PAW files for the light elements moved 20 shifts by a mean 0.01 eV (0.7%). Like atoms' core levels in the perfect cells differ by up to 0.04 eV, and mostly by under 0.01, so a shift of under 0.1 eV means little. Searching 47 defects again, with three times the random moves, found a state that was over 0.1 eV lower at 5 of their 154 stable charges (3%), all in oxides.", "notes": ["This PAW file for As freezes the shallow 3d shell that holds the hole, which can put its shifts off, above all beside O or F. "], "lines": [{"line": "As 3d", "atom": "As1", "which": "the defect's own As", "neighbours_in_r²SCAN": "1 O at 1.88 Å and 3 In at 2.40 to 2.58 Å", "Bader_charge_in_r²SCAN_e": -0.15, "against": "the line of As_In(+2) in the same crystal", "shift_eV": {"r²SCAN": -3.59, "HSE06": -3.59, "PBEsol": -3.19}, "agreement_between_methods": "The three methods agree on the sign. They span 0.40 eV, or 12% of their mean size.", "parts_in_r²SCAN_eV": {"initial_state": -3.51, "screening": -0.08}, "alignment_and_images_included_in_r²SCAN_eV": -0.16, "reference_sites_in_r²SCAN": [{"neighbours": "6 O at 1.88 to 1.89 Å", "Bader_charge_e": 2.64}]}, {"line": "In 3d", "atom": "In3", "which": "the In whose bonds the defect changes most, or one of several such, which is on or near a site of its own, 2.4 Å from the nearest part of the defect", "neighbours_in_r²SCAN": "4 O at 2.08 to 2.18 Å and 1 As at 2.40 Å", "Bader_charge_in_r²SCAN_e": 1.62, "against": "the line of In on the same kind of site in the perfect crystal", "shift_eV": {"r²SCAN": 0.34, "HSE06": 0.34, "PBEsol": 0.34}, "shift_from_the_mean_line_of_all_its_sites_eV": {"r²SCAN": 0.35, "HSE06": 0.36, "PBEsol": 0.35}, "agreement_between_methods": "The three methods agree on the sign. They span 0.00 eV, or 0% of their mean size.", "parts_in_r²SCAN_eV": {"initial_state": 0.71, "screening": -0.37}, "alignment_and_images_included_in_r²SCAN_eV": 0.36, "reference_sites_in_r²SCAN": [{"share": 0.25, "neighbours": "6 O at 2.18 Å", "Bader_charge_e": 1.94, "shift_from_the_mean_eV": -0.04}, {"is_this_atom's": true, "share": 0.75, "neighbours": "6 O at 2.13 to 2.23 Å", "Bader_charge_e": 1.93, "shift_from_the_mean_eV": 0.01}]}, {"line": "O 1s", "atom": "O2", "which": "the O whose bonds the defect changes most, or one of several such, which is on or near a site of its own, 1.9 Å from the nearest part of the defect", "neighbours_in_r²SCAN": "1 As at 1.88 Å and 2 In at 2.20 to 2.21 Å", "Bader_charge_in_r²SCAN_e": -1.22, "against": "the line of O in the perfect crystal", "shift_eV": {"r²SCAN": 1.14, "HSE06": 1.15, "PBEsol": 1.07}, "agreement_between_methods": "The three methods agree on the sign. They span 0.08 eV, or 7% of their mean size.", "parts_in_r²SCAN_eV": {"initial_state": 1.31, "screening": -0.17}, "alignment_and_images_included_in_r²SCAN_eV": 0.36, "reference_sites_in_r²SCAN": [{"neighbours": "4 In at 2.13 to 2.23 Å", "Bader_charge_e": -1.29}]}], "structure_in_r²SCAN": {"shape": "One As lies 0.93 Å from a 4-fold site of O, with 1 O at 1.88 Å and 3 In at 2.40 to 2.58 Å. Of the host's other atoms, these have drawn apart: O–In from 2.14 to 2.78 Å.", "largest_force_eV_per_Å": 0.04, "nearest_and_most_shifted_atoms": {"columns": "atom, x, y and z (Å from the defect's middle), Bader charge (e), and initial-state shift (eV; As 3d, In 3d and O 1s) from its own site in the perfect crystal, or for one of the defect's own atoms from its reference", "rows": ["As1 0.000 0.000 0.000 -0.15 -3.51", "O2 -1.296 -1.357 0.090 -1.22 +1.31", "In3 -0.409 -0.336 -2.336 +1.62 +0.71", "In4 -0.519 2.186 1.262 +1.75 +0.47", "In5 2.203 -0.174 1.335 +1.78 +0.38", "O6 1.014 -1.661 2.312 -1.28 +0.16", "O7 0.903 1.176 2.672 -1.28 +0.17", "O8 -1.946 0.815 2.310 -1.29 +0.12", "In9 1.825 2.236 -1.471 +1.86 +0.81", "In10 -0.427 -2.978 1.306 +1.94 +0.40", "In11 -3.028 -0.683 1.294 +1.93 +0.32", "O12 3.159 1.156 -0.254 -1.27 +0.60", "O13 1.109 0.934 -3.102 -1.27 +0.68", "O14 0.947 -2.007 -2.660 -1.28 +0.37", "O15 -1.818 1.288 -2.678 -1.28 +0.35", "In16 -0.437 -0.381 3.471 +1.93 +0.24", "O17 0.979 3.384 0.163 -1.27 +0.57", "O18 -1.918 -1.607 -2.990 -1.27 +0.82", "In19 -2.624 -2.919 -1.383 +1.92 +0.65"]}, "references": {"As_In(+2)": "One As lies on a 6-fold site of In, with 6 O at 1.88 to 1.89 Å. The site of In that holds As is of kind 1 of 2, which has 6 O at 2.18 Å in the perfect crystal."}, "primitive_cell_Å": ["5.0785 5.0785 5.0785", "5.0785 -5.0785 -5.0785", "-5.0785 5.0785 -5.0785"], "supercell_matrix": [[-1, 1, 0], [-1, -1, -2], [-1, -2, -1]], "nearest_image_Å": 14.4}, "run_times": ["r²SCAN relaxation in VASP, with core levels and a triplet's single point, 2 runs (160 atoms): 750 to 891 s each on 16 vCPUs (Intel Xeon).", "r²SCAN relaxation of the perfect cell in VASP, with core levels and Bader charges (160 atoms): 545 s on 16 vCPUs (AMD EPYC).", "r²SCAN single point in VASP, and its Bader charges in critic2, 3 runs (160 atoms): 361 to 965 s each on 16 vCPUs (AMD EPYC, Intel Xeon).", "r²SCAN single points without a core hole and with each, in VASP, from a semilocal warm-up, 4 runs (160 atoms): 1,047 to 2,514 s each on 16 vCPUs (AMD EPYC).", "HSE06 single point without a core hole, in VASP, from a semilocal warm-up, 3 runs (160 atoms): 1,614 to 3,739 s each on 16 vCPUs (Intel Xeon).", "HSE06 single point with a core hole, in VASP, from a semilocal warm-up, 7 runs (160 atoms): 1,408 to 2,764 s each on 16 vCPUs (AMD EPYC, Intel Xeon).", "PBEsol single points without a core hole and with each, in VASP, from a semilocal warm-up, 4 runs (160 atoms): 446 to 1,126 s each on 16 vCPUs (AMD EPYC).", "PBEsol single point without a core hole, in VASP, from a semilocal warm-up (160 atoms): 215 s on 16 vCPUs (AMD EPYC)."]}